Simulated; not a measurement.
{"material": "amorphous P₀.₈La₀.₂O₂.₃ on monolayer MoS₂", "family": "amorphous insulators on monolayer channels", "design": {"channel": "MoS2", "host": "P", "guest": "La", "share": 0.2, "nitrogen": 0}, "what": "one cell of amorphous P₀.₈La₀.₂O₂.₃", "formula": "La6O69P24", "method": "Quenched from the melt with the learned potential PET-MAD, which also gave the vibrations, and relaxed with its cell in r²SCAN (our DFT code). The gap with vibrations is from one snapshot, so its difference from the gap at rest is noisy. A gap is at Γ. It passes over one filled level for every 20 anions, and up to as many empty ones that are spread over fewer than ten atoms. The optical permittivity is from r²SCAN in VASP.", "check_against_measurements": {"summary": "This method failed its check, against 20 barriers for holes by photoemission on MoS₂ and WS₂ of one or more layers. A change of insulator was 1.31 eV off (root mean square), where 0.5 was allowed and predicting no change gives 1.28. The values were 1.0 eV off, and the worst, one each of TiO₂ and ZnO, 2.5 eV. Three changes of channel on silica were 0.95 eV off, against 0.57. Six conduction edges by internal photoemission were from 0.4 eV too low to 1.4 eV too high. These figures are from before hydrogen was tethered to the anions in the melt. The channel's gap, which the barrier for electrons subtracts, is unchecked, as are the density, the permittivity and the bonds.", "properties": {}}, "caveats": ["By our own rule, a cell is partly crystallised if its cations' strongest Bragg peak is over half a perfect crystal's. Glassy ones have 0.15 to 0.4 of it, and some lie between.", "The hybrid's gaps of these glasses can miss those of real films by about 2 eV either way. Silica's is 9.9 eV against a measured 8.9 (Afanas'ev and Stesmans, 2000)."], "quench_ps": 14.1, "partly_crystallised": false, "density_g_cm3": 2.653, "optical_permittivity_zz": 2.234, "gap_ev": {"r2scan": 5.062, "hse06": 6.596, "dielectric_dependent_pbe0": 9.391, "dielectric_dependent_pbe0_with_vibrations": 9.193}, "cations": {"La": {"anions_around": 7.0, "median_bond_angstrom": 2.442}, "P": {"anions_around": 4.0, "median_bond_angstrom": 1.559}}, "largest_force_left_ev_angstrom": 0.033, "structure_from_learned_potential": {"lattice_angstrom": [[11.885, 0.0, 0.0], [0.0, 11.885, 0.0], [0.0, 0.0, 11.885]], "sites_fractional": [["O", 0.332, 0.2154, 0.3488], ["P", 0.0718, 0.727, 0.5405], ["P", 0.3105, 0.8207, 0.5799], ["O", 0.0075, 0.7885, 0.6285], ["O", 0.379, 0.8202, 0.457], ["O", 0.7779, 0.795, 0.392], ["O", 0.8811, 0.3434, 0.2431], ["La", 0.8962, 0.7137, 0.258], ["O", 0.842, 0.7981, 0.9735], ["O", 0.0642, 0.4973, 0.7659], ["P", 0.4619, 0.9071, 0.4049], ["O", 0.3442, 0.8642, 0.8837], ["O", 0.9125, 0.168, 0.3624], ["O", 0.533, 0.5541, 0.1012], ["O", 0.0652, 0.6117, 0.9472], ["P", 0.1606, 0.7802, 0.1335], ["O", 0.8002, 0.2585, 0.0021], ["O", 0.6403, 0.3431, 0.8814], ["P", 0.3584, 0.3026, 0.2653], ["O", 0.6128, 0.5943, 0.9074], ["O", 0.3338, 0.2516, 0.1383], ["P", 0.9769, 0.2629, 0.3077], ["O", 0.8572, 0.9874, 0.5834], ["O", 0.7639, 0.3728, 0.4219], ["P", 0.2509, 0.7805, 0.9019], ["O", 0.2044, 0.2274, 0.6922], ["O", 0.9044, 0.6328, 0.8046], ["O", 0.4624, 0.1149, 0.6501], ["P", 0.6353, 0.5675, 0.0277], ["O", 0.1366, 0.4421, 0.0579], ["P", 0.7353, 0.7894, 0.0439], ["O", 0.8591, 0.5408, 0.3383], ["O", 0.1765, 0.8256, 0.0107], ["O", 0.4669, 0.0173, 0.4593], ["O", 0.2889, 0.4208, 0.7394], ["O", 0.3164, 0.4196, 0.2601], ["O", 0.0704, 0.0571, 0.5603], ["P", 0.0439, 0.4932, 0.6303], ["O", 0.3773, 0.7477, 0.6556], ["O", 0.2386, 0.0033, 0.3492], ["O", 0.31, 0.0397, 0.1463], ["P", 0.9722, 0.0745, 0.6366], ["La", 0.9652, 0.8375, 0.8217], ["O", 0.253, 0.8495, 0.2028], ["O", 0.5737, 0.8396, 0.3919], ["P", 0.2427, 0.3377, 0.6458], ["P", 0.3838, 0.138, 0.0915], ["O", 0.4567, 0.5501, 0.751], ["P", 0.2983, 0.9604, 0.2508], ["O", 0.3213, 0.3243, 0.5492], ["O", 0.6684, 0.2915, 0.6703], ["P", 0.5979, 0.2825, 0.771], ["O", 0.5833, 0.1565, 0.8131], ["O", 0.687, 0.8646, 0.564], ["P", 0.7011, 0.3283, 0.0004], ["O", 0.7252, 0.6508, 0.0783], ["O", 0.5988, 0.2842, 0.0781], ["O", 0.1027, 0.6031, 0.5876], ["O", 0.4956, 0.3134, 0.2559], ["O", 0.7556, 0.8345, 0.1608], ["P", 0.7528, 0.9443, 0.6477], ["P", 0.8624, 0.4175, 0.3563], ["O", 0.1997, 0.7677, 0.5306], ["P", 0.5473, 0.0603, 0.7223], ["O", 0.4782, 0.3348, 0.7548], ["La", 0.501, 0.7512, 0.83], ["O", 0.9689, 0.5603, 0.135], ["P", 0.4086, 0.445, 0.7959], ["La", 0.7609, 0.1898, 0.4867], ["O", 0.6713, 0.0517, 0.6543], ["La", 0.3267, 0.5215, 0.0804], ["P", 0.698, 0.8823, 0.4284], ["P", 0.0345, 0.5118, 0.042], ["O", 0.6735, 0.1974, 0.2672], ["O", 0.3916, 0.1302, 0.9709], ["O", 0.9502, 0.4602, 0.9419], ["O", 0.9087, 0.1836, 0.6237], ["P", 0.9862, 0.5549, 0.8545], ["O", 0.9816, 0.024, 0.7531], ["O", 0.3092, 0.669, 0.9338], ["P", 0.5784, 0.2286, 0.1976], ["O", 0.4993, 0.1252, 0.1617], ["O", 0.7091, 0.0034, 0.4031], ["O", 0.7726, 0.884, 0.7542], ["O", 0.6268, 0.8162, 0.9836], ["La", 0.2777, 0.1174, 0.5296], ["O", 0.0829, 0.2444, 0.2492], ["O", 0.1332, 0.403, 0.5995], ["O", 0.3922, 0.4311, 0.9203], ["O", 0.979, 0.3661, 0.4039], ["O", 0.0471, 0.8138, 0.1724], ["O", 0.0263, 0.7212, 0.4245], ["O", 0.534, 0.9483, 0.7741], ["O", 0.1996, 0.6619, 0.1474], ["O", 0.2899, 0.9391, 0.613], ["O", 0.7122, 0.4539, 0.0376], ["O", 0.9275, 0.4759, 0.6001], ["O", 0.1601, 0.7759, 0.8134], ["O", 0.4235, 0.9201, 0.2769]]}, "structure_after_r2scan": {"lattice_angstrom": [[11.356, 0.425, 0.255], [0.425, 12.893, 0.377], [0.255, 0.377, 11.493]], "sites_fractional": [["O", 0.2778, 0.212, 0.3489], ["P", 0.1289, 0.7235, 0.5626], ["P", 0.3544, 0.8299, 0.5958], ["O", 0.0427, 0.7806, 0.6411], ["O", 0.421, 0.8324, 0.4649], ["O", 0.8279, 0.8266, 0.3996], ["O", 0.8479, 0.3552, 0.2235], ["La", 0.9344, 0.6803, 0.3177], ["O", 0.8558, 0.7656, 0.984], ["O", 0.0065, 0.4944, 0.735], ["P", 0.4832, 0.9217, 0.3944], ["O", 0.3689, 0.8304, 0.9343], ["O", 0.9175, 0.1939, 0.3496], ["O", 0.5366, 0.5389, 0.1087], ["O", 0.0494, 0.6231, 0.8923], ["P", 0.1702, 0.7808, 0.1569], ["O", 0.7953, 0.2523, 0.0044], ["O", 0.6392, 0.3334, 0.8657], ["P", 0.3104, 0.2913, 0.2575], ["O", 0.6027, 0.6007, 0.9039], ["O", 0.3042, 0.2445, 0.1296], ["P", 0.9644, 0.2848, 0.2768], ["O", 0.8707, 0.9694, 0.6049], ["O", 0.7468, 0.3723, 0.4245], ["P", 0.2621, 0.7707, 0.9181], ["O", 0.1595, 0.2359, 0.6758], ["O", 0.8604, 0.6466, 0.7797], ["O", 0.4531, 0.1097, 0.664], ["P", 0.6366, 0.5543, 0.0212], ["O", 0.1396, 0.4702, 0.0211], ["P", 0.7558, 0.7388, 0.0707], ["O", 0.8178, 0.5352, 0.3155], ["O", 0.1607, 0.8039, 0.0207], ["O", 0.4715, 0.0242, 0.4441], ["O", 0.2561, 0.3897, 0.7516], ["O", 0.2656, 0.4015, 0.2481], ["O", 0.0729, 0.05, 0.5797], ["P", 0.0557, 0.5185, 0.6031], ["O", 0.4443, 0.7824, 0.6763], ["O", 0.234, 0.9911, 0.3576], ["O", 0.3024, 0.0498, 0.1498], ["P", 0.963, 0.0595, 0.6555], ["La", 0.9805, 0.831, 0.8337], ["O", 0.2543, 0.8713, 0.1851], ["O", 0.6116, 0.8742, 0.3677], ["P", 0.2246, 0.3304, 0.6412], ["P", 0.3685, 0.1421, 0.0848], ["O", 0.4258, 0.5102, 0.712], ["P", 0.2959, 0.9613, 0.2494], ["O", 0.3235, 0.3094, 0.5554], ["O", 0.6533, 0.282, 0.6539], ["P", 0.5872, 0.274, 0.7663], ["O", 0.5869, 0.1575, 0.819], ["O", 0.6921, 0.8812, 0.562], ["P", 0.6937, 0.3247, 0.9915], ["O", 0.7401, 0.612, 0.0672], ["O", 0.581, 0.2978, 0.0767], ["O", 0.1453, 0.6034, 0.618], ["O", 0.4556, 0.2981, 0.2568], ["O", 0.7841, 0.7514, 0.1945], ["P", 0.7503, 0.9401, 0.6578], ["P", 0.8339, 0.4211, 0.3396], ["O", 0.262, 0.7487, 0.5741], ["P", 0.5436, 0.0664, 0.7448], ["O", 0.4568, 0.3137, 0.7654], ["La", 0.5555, 0.7837, 0.8506], ["O", 0.99, 0.5983, 0.1172], ["P", 0.3827, 0.4259, 0.7885], ["La", 0.7519, 0.1932, 0.4782], ["O", 0.6692, 0.0448, 0.6651], ["La", 0.3274, 0.5247, 0.0847], ["P", 0.7311, 0.9049, 0.4241], ["P", 0.0335, 0.5425, 0.0144], ["O", 0.6545, 0.2002, 0.2684], ["O", 0.3777, 0.1372, 0.96], ["O", 0.9288, 0.495, 0.9405], ["O", 0.885, 0.1574, 0.634], ["P", 0.9489, 0.5702, 0.8276], ["O", 0.9725, 0.0129, 0.7792], ["O", 0.2913, 0.655, 0.9381], ["P", 0.556, 0.2308, 0.1945], ["O", 0.492, 0.1348, 0.151], ["O", 0.7421, 0.0179, 0.4035], ["O", 0.7543, 0.8728, 0.7674], ["O", 0.6381, 0.7891, 0.032], ["La", 0.2678, 0.1127, 0.5407], ["O", 0.0667, 0.2724, 0.197], ["O", 0.1297, 0.417, 0.579], ["O", 0.3772, 0.4291, 0.919], ["O", 0.9678, 0.379, 0.3696], ["O", 0.0516, 0.8041, 0.2106], ["O", 0.1024, 0.722, 0.4378], ["O", 0.5312, 0.9723, 0.8221], ["O", 0.2371, 0.679, 0.1832], ["O", 0.2992, 0.9351, 0.6138], ["O", 0.7072, 0.4414, 0.009], ["O", 0.9647, 0.5506, 0.5195], ["O", 0.1905, 0.8039, 0.8138], ["O", 0.4313, 0.9234, 0.2681]]}, "run_times": ["r²SCAN and HSE06 on the channel in our DFT code, 2 runs (3 to 12 atoms): 8 to 30 s each on 16 vCPUs (AMD EPYC, Intel Xeon).", "melt, quench and vibrations of the glass with PET-MAD, 6 runs (99 atoms): 812 to 2,364 s each on 4 vCPUs (AMD EPYC, Intel Xeon).", "r²SCAN relaxation of the glass in our DFT code, 6 runs (99 atoms): 220 to 445 s each on 16 vCPUs (AMD EPYC).", "levels of the glass in our DFT code, once with HSE06 and twice with dielectric-dependent PBE0, 6 runs (99 atoms): 234 to 857 s each on 16 vCPUs (AMD EPYC, Intel Xeon).", "melt and quench of the film with PET-MAD, 16 runs (131 atoms): 2,027 to 2,880 s each on 4 vCPUs (AMD EPYC).", "relaxation of the sheet on the film with PET-MAD and D3, 16 runs (167 atoms): 329 to 934 s each on 4 vCPUs (AMD EPYC).", "r²SCAN+rVV10 relaxation of the stack in our DFT code, 16 runs (167 atoms): 73 to 300 s each on 16 vCPUs (AMD EPYC, Intel Xeon)."]}